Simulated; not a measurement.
{"formula": "GdZn3N3", "space_group": "P6_3/mmc", "property": "Bader charges", "method": {"name": "r²SCAN, with Bader's analysis of the density", "program": "our DFT code", "known_error": "In our tests on over 100 crystals, our DFT code's and VASP's mean charges of an element differed by 0.01 e in the median, and by about 0.3 e at most, in perchlorates, where our DFT code's match a calculation with all the electrons."}, "notes": ["Sites are numbered by element in the order of the structure's list, and are given only where an element's atoms differ by 0.05 e or more.", "A Bader charge is not an oxidation state: in a salt it's usually smaller, and in an alloy it also counts how the atoms share the space.", "Our own script averages the atoms' charges, and gives any maximum of the density on a bond between two like atoms of a non-metal or metalloid to those atoms.", "The remaining notes are on the crystal's structure and ground state.", "r²SCAN can choose the wrong magnetic order, or give one to a crystal that really has none."], "values": {"mean_charges_e": {"Gd": 1.85, "Zn": 1.01, "N": -1.63}, "charges_of_unlike_sites_e": {"Zn1": 1.05, "Zn2": 0.99, "N1": -1.55, "N2": -1.67}, "mean_basin_volumes_Å3": {"Gd": 14.0, "Zn": 11.2, "N": 13.4}}, "structure": {"cell": {"a": 3.421, "c": 17.287}, "sites": [["Gd", "2a", 0, 0, 0], ["Zn", "2c", "1/3", "2/3", 0.25], ["Zn", "4f", "1/3", "2/3", 0.6336], ["N", "2d", "1/3", "2/3", 0.75], ["N", "4f", "1/3", "2/3", 0.082]], "relaxed_in": "r²SCAN", "starting_structure": "a calculated one, made by putting other elements into a structure from the Materials Project or the Crystallography Open Database and relaxing it with the learned potential PET-OMat"}, "ground_state": {"method": "r²SCAN", "program": "our DFT code", "energy_above_hull_meV_per_atom": 0, "magnetic_order": "antiferromagnetic"}, "notes_on_the_results": {"notes": ["The remaining notes are on the crystal's structure and ground state.", "At its size, the gap in r²SCAN is typically 20 to 40% too narrow, by our tests, and can be under half the real one."]}, "run_times": {"this_property": ["Our DFT code, r²SCAN single point with Bader charges (28 atoms, 216 k-points, spin-polarised): 2.6 min on 16 vCPUs (Intel Xeon)."]}}